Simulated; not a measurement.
{"formula": "YCuAu4Zn2", "space_group": "R-3m", "property": "Bader charges", "method": {"name": "r²SCAN, with Bader's analysis of the density", "program": "our DFT code", "known_error": "In our tests on over 100 crystals, our DFT code's and VASP's mean charges of an element differed by 0.01 e in the median, and by about 0.3 e at most, in perchlorates, where our DFT code's match a calculation with all the electrons."}, "notes": ["Sites are numbered by element in the order of the structure's list, and are given only where an element's atoms differ by 0.05 e or more.", "A Bader charge is not an oxidation state: in a salt it's usually smaller, and in an alloy it also counts how the atoms share the space.", "Our own script averages the atoms' charges, and gives any maximum of the density on a bond between two like atoms of a non-metal or metalloid to those atoms.", "Electrons between the atoms, as in an electride, count as an atom's unless the density has a maximum there.", "The values leave out spin–orbit coupling."], "values": {"mean_charges_e": {"Y": 1.87, "Cu": 0.33, "Au": -0.81, "Zn": 0.52}, "charges_of_unlike_sites_e": {"Au1": -0.54, "Au2": -1.08}, "mean_basin_volumes_Å3": {"Y": 15.3, "Cu": 11.1, "Au": 22.5, "Zn": 12.6}}, "structure": {"cell": {"a": 4.383, "c": 25.537}, "sites": [["Y", "3a", 0, 0, 0], ["Cu", "3b", 0, 0, 0.5], ["Au", "6c", 0, 0, 0.131], ["Au", "6c", 0, 0, 0.3974], ["Zn", "6c", 0, 0, 0.2397]], "relaxed_in": "r²SCAN", "starting_structure": "a calculated one from the Alexandria database"}, "ground_state": {"method": "r²SCAN", "program": "our DFT code", "energy_above_hull_meV_per_atom": 63, "magnetic_order": "none"}, "run_times": {"this_property": ["Our DFT code, r²SCAN single point with Bader charges (8 atoms, 722 k-points): 24 s on 4 vCPUs (AMD EPYC)."]}}